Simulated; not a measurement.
{"formula": "La8As3NS3", "space_group": "R-3m", "property": "Bader charges", "method": {"name": "r²SCAN+rVV10, with Bader's analysis of the density", "program": "our DFT code", "known_error": "In our tests on over 100 crystals, our DFT code's and VASP's mean charges of an element differed by 0.01 e in the median, and by about 0.3 e at most, in perchlorates, where our DFT code's match a calculation with all the electrons."}, "notes": ["Sites are numbered by element in the order of the structure's list, and are given only where an element's atoms differ by 0.05 e or more.", "A Bader charge is not an oxidation state: in a salt it's usually smaller, and in an alloy it also counts how the atoms share the space.", "Our own script averages the atoms' charges, and gives any maximum of the density on a bond between two like atoms of a non-metal or metalloid to those atoms.", "Electrons between the atoms, as in an electride, count as an atom's unless the density has a maximum there.", "The remaining notes are on the crystal's structure and ground state.", "r²SCAN+rVV10 can give a metal moments that are too large, or that the real one lacks, and can choose the wrong order."], "caution": "The crystal's structure or ground state is in some doubt; see the notes after the results.", "values": {"mean_charges_e": {"La": 1.51, "As": -1.81, "N": -1.88, "S": -1.55}, "charges_of_unlike_sites_e": {"La1": 1.62, "La2": 1.48}, "mean_basin_volumes_Å3": {"La": 25.5, "As": 35.0, "N": 18.2, "S": 29.6}, "electrons_outside_the_atoms_per_formula_unit": 0.13}, "structure": {"cell": {"a": 8.421, "c": 20.527}, "sites": [["La", "6c", 0, 0, 0.2514], ["La", "18h", 0.1514, 0.8486, 0.0743], ["As", "9d", 0.5, 0, 0.5], ["N", "3a", 0, 0, 0], ["S", "9e", 0.5, 0, 0]], "relaxed_in": "r²SCAN+rVV10", "starting_structure": "a calculated one from the Alexandria database"}, "ground_state": {"method": "r²SCAN+rVV10", "program": "our DFT code", "energy_above_hull_meV_per_atom": 74, "magnetic_order": "ferromagnetic", "kind_of_order_is_decided_in_this_method": false}, "notes_on_the_results": {"notes": ["The density has maxima away from the nuclei, whose 0.13 electrons per formula unit belong to no atom.", "The remaining notes are on the crystal's structure and ground state.", "The magnetic order is undecided, since a rougher run with opposed spins, which are slight within the atomic spheres, ended near or below parallel spins and wasn't followed up."]}, "run_times": {"this_property": ["Our DFT code, r²SCAN+rVV10 single point with Bader charges (15 atoms, 6×6×6 k-mesh, spin-polarised): 52 s on 16 vCPUs (Intel Xeon)."]}}